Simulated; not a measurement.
{"step": "AlHI2* → AlHI* + I*", "face": "RhAl(110)", "about": "Part of a network of reactions for the thermal atomic layer deposition of RhAl on itself. The slab was cut from the crystal at rev-vdW-DF2's lattice (a = 2.990 Å), and is 6.4 Å thick, with its lowest 50% of atoms held and Al and Rh outermost. In rev-vdW-DF2 it had the lowest surface energy of 8 endings of 5 low-index faces that aren't polar, each in its smallest cell, at chemical potentials midway between those of the film's equilibria with its two neighbouring solids. In rev-vdW-DF2's tests of this slab with Cl, CO and an adatom, a finer k-mesh than the energies' moved an energy of adsorption by up to 0.04 eV (2.3%), a wider cell (where the site was the same) by 0.009 eV (0.5%), and more held layers by 0.06 eV (3.7%), where the percentages are of those energies' mean size.", "method": "Plane-wave PAW DFT in our DFT code. rev-vdW-DF2 made the structures and vibrations, from starts that learned potentials proposed, and r²SCAN+rVV10, optB88-vdW and RPBE are single points on those structures. optB88-vdW is close kin to rev-vdW-DF2, so their agreement shows little, and RPBE has no dispersion, so it binds large fragments too weakly. A star marks what is adsorbed. Each fragment is alone in its cell on a clean face, where a film that grows is crowded and rough. Energies are electronic, with no zero-point energy unless they say so. The slab is Al32Rh32, with its lowest 32 atoms held, in a cell of 1.01 nm² by 22.5 Å, with a dipole correction. Its k-mesh is 2×2 shifted for structures and 3×3 for energies, which are extrapolated from a Gaussian smearing of 0.2 eV. Each energy had a search for lower electronic states. rev-vdW-DF2's also tested for a magnet, and the other methods have spin only where it found one. Wavenumbers are with the slab held still, so by the reduced mass the stretch of a bond to one of its atoms is too low, by up to about half where that atom is much the lighter. Reactants and products are each at their lowest found, and apart, from runs that aren't among those timed here. Free molecules and solids were relaxed in rev-vdW-DF2 too, in cells and meshes of their own, and each method has one cutoff for them and the slab. Atoms count as bonded within 1.22 times the sum of their covalent radii plus 0.1 Å, and hollows of different stacking aren't told apart.", "search": "The learned potential PET-MAD began 18 scans and 40 guesses with the bonds half made, and refined the lowest, which it also tried at 24 other places. Another learned potential climbed from 32 copies of the lowest tops. DFT tried 2 of the lowest paths, and a lower one may exist. Moves between sites and conformers are taken to be faster than the step. One calculator jumped between all these structures, which is the likely cause of any warning on its trajectory's energy.", "known_errors": ["Against 15 barriers of small molecules on Ru, Rh, Ir and NiAl, derived from measurements (three are those of functionals that match molecular beams, one of them RPBE), the mean absolute error was 0.41 eV (46% of the mean size) in rev-vdW-DF2, 0.50 (55%) in r²SCAN+rVV10, 0.35 (39%) in optB88-vdW and 0.16 (18%) in RPBE. On average rev-vdW-DF2 put the 7 from the gas 0.56 eV (77%) too low, the 5 splittings on the surface 0.29 eV (31%) too low and the 3 recombinations 0.28 eV (22%) too high. In rev-vdW-DF2, 29 differences between them of over 0.2 eV (0.87 on average) were 58% off, and 86% had the right sign. So rev-vdW-DF2 missed our pass mark (0.2 eV and 25%, with differences under 50% off and 85% right in sign). RPBE met it. Trends between faces are barely tested. No measured case had a halogen, a precursor or a large ligand, or was on Mo or a silicide.", "In all 26 whole reactions that were checked against tabulated enthalpies (of metal halides, carbonyls and RuO₄), all four methods put the way from the gaseous precursor to the film too far uphill, by a mean 1.6 to 1.9 eV a molecule (47% to 57% of the mean size). Their spread doesn't show this error, and how it's shared among the steps is unknown.", "A random 162 steps were searched again on PET-MAD alone, about three times as hard and from another seed. In rev-vdW-DF2 its top was over 0.1 eV lower (about 14% of a typical barrier) in 24, and that much higher in 11. Only 10 of the lower ones were converged saddles that lead to the products, and those were at most 0.5 eV lower.", "As a test of the program alone, VASP made r²SCAN+rVV10 single points on the same structures for 1099 steps of smaller fragments without spin. Its barriers differed from our DFT code's by a mean 0.004 eV (0.6% of their mean size), and by at most 0.03."], "outcome": "The top is a saddle that was converged on DFT's forces, with a negative curvature along its mode. DFT relaxations from its two sides gave the structures before and after it. Those could stop at 0.05 eV/Å, so either may be a shelf and no true minimum. The Al–I distance is already 3.29 Å in the minimum before this saddle, as such a bond is stretched in the reactant too.", "top_above_the_reactants_eV": {"rev-vdW-DF2": 0.11, "r²SCAN+rVV10": 0.16, "optB88-vdW": 0.08, "RPBE": 0.1, "range": "0.08 eV, 71% of their mean size (0.08 eV without RPBE)"}, "top_above_the_free_molecule_eV": {"rev-vdW-DF2": -2.99, "r²SCAN+rVV10": -3.29, "optB88-vdW": -2.86, "RPBE": -1.73, "range": "1.56 eV, 57% of their mean size (0.43 eV without RPBE)", "signs": "agree"}, "reaction_energy_eV": {"rev-vdW-DF2": -0.43, "r²SCAN+rVV10": -0.52, "optB88-vdW": -0.43, "RPBE": -0.75, "range": "0.32 eV, 60% of their mean size (0.09 eV without RPBE)", "signs": "agree"}, "rates": {"about": "By transition-state theory, at kT/h over the highest in free energy of the top and the two sides, with no tunnelling, diffusion or count of equivalent paths. Where two fragments meet, a constant is per site, and is to be multiplied by both coverages. The adsorbate's atoms vibrate harmonically on a rigid slab, with imaginary modes and those under 50 cm⁻¹ raised to that, which understates the entropy of what is loosely bound.", "°C": [200, 300, 400], "forward": {"rev-vdW-DF2_zero_point_change_to_the_top_eV": -0.01, "rev-vdW-DF2_prefactor_over_the_top_at_300_°C_per_s": "1.3e+12", "log10_rate_constant_per_s": {"rev-vdW-DF2": [11.0, 11.2, 11.3], "r²SCAN+rVV10": [10.4, 10.7, 11.0], "optB88-vdW": [11.4, 11.5, 11.6], "RPBE": [11.1, 11.3, 11.4], "range": [1.0, 0.8, 0.6], "range_without_RPBE": [1.0, 0.8, 0.6]}}, "backward": {"rev-vdW-DF2_zero_point_change_to_the_top_eV": 0.0, "rev-vdW-DF2_prefactor_over_the_top_at_300_°C_per_s": "1.8e+12", "log10_rate_constant_per_s": {"rev-vdW-DF2": [6.5, 7.5, 8.2], "r²SCAN+rVV10": [4.9, 6.2, 7.1], "optB88-vdW": [6.9, 7.8, 8.5], "RPBE": [3.2, 4.8, 5.9], "range": [3.7, 3.0, 2.6], "range_without_RPBE": [2.0, 1.6, 1.4]}}, "from_the_gas": {"about": "Of an ideal gas that is trapped at every collision, and then either leaves or takes this step, on 15 sites a nm².", "collisions_per_site_and_s_at_10_Pa": [4800.0, 4400.0, 4000.0], "log10_chance_per_collision": {"rev-vdW-DF2": [0.0, 0.0, 0.0], "r²SCAN+rVV10": [0.0, 0.0, 0.0], "optB88-vdW": [0.0, 0.0, 0.0], "RPBE": [0.0, 0.0, 0.0], "range": [0.0, 0.0, 0.0], "range_without_RPBE": [0.0, 0.0, 0.0]}}}, "in_rev-vdW-DF2": {"apart": {"AlHI2*": "Al to 2 Al and 2 Rh; I to 1 Al and 2 Rh (×2)", "AlHI*": "Al to 2 Al and 2 Rh; H to 1 Rh", "I*": "I to 1 Al and 2 Rh"}, "along_the_path": {"before": {"eV_against_the_top_on_the_structures_mesh": -0.05, "parting_Al1–I3_Å": 3.29, "bonded": "Al to 2 Al and 2 Rh; I to 1 Al and 2 Rh (×2)"}, "top": {"eV_against_the_top_on_the_structures_mesh": 0.0, "parting_Al1–I3_Å": 3.98, "bonded": "Al to 2 Al and 2 Rh; I to 1 Al and 1 Rh; I to 2 Al and 2 Rh"}, "after": {"eV_against_the_top_on_the_structures_mesh": -0.01, "parting_Al1–I3_Å": 4.48, "bonded": "Al to 2 Al and 2 Rh; I to 2 Al and 1 Rh; I to 2 Al and 2 Rh"}}, "at_the_top": {"bonds_to_the_slab_Å": {"Al1–Rh(s)": [2.4, 2.52], "Al1–Al(s)": [2.93, 2.93], "I3–Rh(s)": [2.74], "I3–Al(s)": [2.9], "I4–Rh(s)": [2.78, 2.86], "I4–Al(s)": [3.2, 3.23]}, "own_bonds_Å": {"Al1–H2": 1.59}, "bader_charge_e": 0.36, "bader_charges_e": {"Al1": 1.74, "H2": -0.69, "I3": -0.4, "I4": -0.29}, "work_function_eV": {"clean": 5.05, "with_it": 4.98}, "d_band_centre_of_the_bonded_atoms_when_clean_eV": -1.61, "largest_move_of_a_slab_atom_Å": 0.19, "wavenumbers_cm-1": "4i 5 44 62 106 111 117 165 307 387 475 1870", "structure_Å": "Al1 0.00 0.00 1.90; H2 0.00 0.02 3.48; I3 -1.52 -3.64 2.42; I4 1.91 2.73 2.32; Al(s) -1.68 1.39 -0.05; Al(s) 1.89 -1.13 -0.05; Rh(s) -0.73 -1.03 -0.14; Rh(s) 0.96 1.35 0.00; Al(s) 0.15 -3.54 0.05; Rh(s) -2.51 -3.44 -0.13; Al(s) 3.62 1.32 -0.03; Al(s) 0.05 3.85 -0.04; Rh(s) 2.67 3.75 -0.15"}}, "notes": ["No barrier was sought between the gas and its adsorbed state."], "doubts": ["Some of these results are doubtful; see the notes after them."], "notes_on_the_results": {"doubts": ["AlHI* is 0.48 eV higher in rev-vdW-DF2 in the lowest pose found with no bond past the usual limit."]}, "run_times": ["a search for a fragment's poses with the learned potential PET-MAD (68 atoms): 455 s on 16 vCPUs (Intel Xeon).", "a search for a step's saddles with the learned potential PET-MAD (68 atoms): 769 s on 16 vCPUs (Intel Xeon).", "rev-vdW-DF2 search for a saddle and its ends in our DFT code, with the learned potential PET-MAD choosing the steps, 4 runs (68 atoms): 110 to 719 s each on 16 vCPUs (AMD EPYC, Intel Xeon).", "rev-vdW-DF2 relaxation of a slab in our DFT code (64 atoms): 21 s on 16 vCPUs (AMD EPYC).", "rev-vdW-DF2 single point on a slab in our DFT code, with a search for lower electronic states, 3 runs (64 to 68 atoms): 12 to 236 s each on 16 vCPUs (AMD EPYC).", "r²SCAN+rVV10 single point on a slab in our DFT code, with a search for lower electronic states, 2 runs (64 to 68 atoms): 55 to 230 s each on 16 vCPUs (AMD EPYC, Intel Xeon).", "optB88-vdW single point on a slab in our DFT code, with a search for lower electronic states, 2 runs (64 to 68 atoms): 19 to 53 s each on 16 vCPUs (AMD EPYC).", "RPBE single point on a slab in our DFT code, with a search for lower electronic states, 2 runs (64 to 68 atoms): 16 to 20 s each on 16 vCPUs (AMD EPYC).", "searches for saddles and their ends with a learned potential, and not DFT (68 atoms): 30 s on one shared H100.", "rev-vdW-DF2 force constants of an adsorbate by finite differences in our DFT code (68 atoms): 171 s on 16 vCPUs (AMD EPYC)."]}